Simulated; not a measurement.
{"film": "amorphous InGaZnO₄ of low density (4.75 g/cm³)", "defect": "one H in an oxygen vacancy", "method": "Plane-wave PAW DFT in VASP 6.6.1, with the potentials In_d, Ga_d_GW, Zn, O and H, at 450 eV, in a periodic amorphous cell of about 72 metal atoms, made self-consistent at the one k-point (¼, ¼, ¼). Each run begins with a rough one in PBEsol, which in a charged cell gives a BRMIX warning, as it starts from neutral atoms. Every run is a single point at a structure that r²SCAN relaxed in our DFT code, in a cell that a learned potential had quenched. A defect's structure is a minimum from a search about one site. It needn't be the lowest there, nor its charge the stable one. The cell has one defect for about 100 O, and a uniform background cancels any charge. Its O are matched to the perfect film's by the least movement, which also names any vacant site, and a distance from the defect is from the nearest of that site and its H. r²SCAN and LAK are meta-GGAs, and HSE06 is a screened hybrid. A shift is a core electron's binding energy, as XPS sees it, less its element's mean in the perfect cell. An initial-state shift has no hole, and is that of the depth of r²SCAN's 1s level, for the metals too. A shift with the hole comes from the cost in total energy of taking an electron from one atom's O 1s, In 3d, Ga 2p or Zn 2p shell and out of the cell, while the valence electrons relax, without spin, and the atoms and the other core electrons are held. That cost less the 1s level's depth is set against its mean over eight O, or two atoms of that metal, drawn at random from the perfect cell, and the difference is added to the initial-state shift. A defect's cell is aligned with the perfect one on the levels of the half of the atoms that lie furthest from the defect. The atoms described are any hydroxyl's O, the nearest metal to any H on metal and, where electrons are trapped, the nearby metal or pair of metals whose spheres gain most s electrons in r²SCAN. Beside an H, those must also match the metals that hold the electrons in our DFT code. If that leaves no O or no metal, the most changed one is added, which is that within 4 Å whose 1s level the defect moves most, up or down. In, Ga and Zn count as bonded to O within 2.65, 2.35 and 2.5 Å, and to H within 2.45, 2.2 and 2.25, and H to O within 1.3.", "film's_making": "The film is modelled by 8 cubic, periodic and stoichiometric cells of 168 atoms, with no surface and no hydrogen of their own. A learned potential cooled each from a melt, at 10 K/ps from 1,900 to 700 K, in a swollen box that it then released, which left it less dense, with wider voids. r²SCAN relaxed the cells to zero pressure, though a cube keeps a shear stress of about 1 GPa, and aged them: it put a vacancy (neutral, and +2) or a proton at each O, or a hydride beside each metal atom, relaxed, undid that and relaxed again, and kept any form that was over 0.04 eV lower with no O–O or metal–metal bond. A wider search can still find lower ones. A sputtered or ALD film isn't made so, and its structure may differ.", "known_errors": "An initial-state shift can have the wrong sign beside a defect: in our first 450 or so defects, r²SCAN's hole added 0.4 to 1.0 eV at a hydroxyl, and took 0.3 to 1.0 eV from a metal with trapped electrons, 0.2 ± 0.1 from a hydride's metal and 0.1 ± 0.2 from an O beside a vacancy. Beside a charged defect that was alone, with no free carriers, the shifts would be roughly 0.2 eV higher for each positive charge and lower for each negative one, which can be 100% of them, and that isn't added. The few drawn atoms leave the zero of the shifts with a hole unsure by about 0.04 eV, or 8% of a shift of 0.5 eV. In five defects' cells, a cutoff of 600 eV or four k-points moved r²SCAN's shifts by at most 0.01 eV, or 2% of their mean size. Between gases, such shifts were within about 5% of those of PySCF with all electrons, though each metal had only two or three gases. No larger cell was tried, and no second code has repeated a film.", "lab_check": "Against hydroxyls' measured O 1s shifts in eight crystalline hydroxides and oxyhydroxides, r²SCAN's were 14% (0.16 eV) off on average, mostly too small, which passes our bar of 25%. LAK's and HSE06's were 12% off. In amorphous InGaZnO₄, ZnGa₂O₄ and ZnAl₂O₄, seven separations of O 1s from a metal's line, less the same in that metal's own oxide, were 92% (0.23 eV) off in r²SCAN, which misses that bar, though the sources themselves scatter by 0.1 to 0.3 eV. The shifts of metal–metal bonds in GaSe and InSe had the right sign and were 33% too small, but are too few for a test. No shift at a vacancy or a hydride was checked.", "series": "XPS shifts: single H atoms in oxygen vacancies in amorphous InGaZnO₄ of low density (4.75 g/cm³)", "cell": {"name": "cell 5, site 161", "atoms_with_no_defect": "In24 Ga24 Zn24 O96", "side_Å": 13.77, "film's_density_g/cm³": 4.75}, "charge": "+1", "hydrogen_is": "H on metal", "metals_about_the_vacant_site_in_the_perfect_film": "In2Ga", "atoms_within_4_Å_of_the_defect_or_described_below,_by_their_numbers_in_this_cell,_xyz_in_Å": "the vacant site: 0.07 0.16 0.21; H 167: 0.00 0.00 0.00; Ga 41: 0.63 -0.16 -1.55; In 19: -1.79 -0.61 0.64; In 5: 1.18 0.18 2.40; O 113: -0.89 -0.19 2.49; O 98: -0.60 0.85 -2.45; O 161: 0.39 -1.95 -1.89; O 102: 2.29 0.57 -1.62; O 155: -0.86 -2.67 0.88; O 109: 2.25 -1.39 1.53; O 139: 2.25 1.71 1.59; O 77: -2.87 0.87 -0.32; Ga 33: -2.06 1.77 -1.74; In 12: 3.49 1.43 -0.11; Zn 49: -0.24 -3.63 -0.84; In 9: 1.19 -3.21 1.88", "atoms": [{"line": "O 1s of atom 113", "is": "the most changed O within 4 Å", "neighbours_(and_how_many_O_each_metal_has)": "Ga at 1.90 Å (4 O), In at 2.10 Å (4 O), In at 2.11 Å (4 O)", "from_the_defect_Å": 2.5, "in_the_perfect_film": "Ga at 1.85 Å (4 O), In at 2.10 Å (5 O), In at 2.15 Å (5 O)", "moved_from_there_Å": 0.2, "initial-state_shift_in_r²SCAN_eV": 0.76, "of_which_the_change_from_the_perfect_film_eV": 0.69, "shift_with_the_hole_eV": {"r²SCAN": 0.57, "LAK": 0.56, "HSE06": 0.64}}, {"line": "Ga 2p of atom 41", "is": "the nearest metal to an H on metal", "neighbours": "O at 1.82, 1.83 and 1.84 Å; H at 1.67 Å; nearest metal Ga at 3.18 Å", "from_the_defect_Å": 1.67, "in_the_perfect_film": "O at 1.82, 1.84, 1.85 and 1.87 Å; nearest metal Ga at 3.21 Å", "moved_from_there_Å": 0.07, "initial-state_shift_in_r²SCAN_eV": 0.66, "of_which_the_change_from_the_perfect_film_eV": 0.82, "shift_with_the_hole_eV": {"r²SCAN": 0.5, "LAK": 0.5, "HSE06": 0.54}}], "other_atoms_within_4_Å": {"columns": "the atom (and its neighbours), its distance from the defect in Å, its initial-state shift in r²SCAN, and the change in that from the perfect film, in eV", "rows": ["In 19 (4 O and 1 H, was 5 O) 1.99 1.29 0.79", "In 5 (4 O, was 5 O) 2.46 0.65 0.64", "O 98 (InGa2) 2.67 0.22 0.27", "O 161 (Ga2Zn) 2.74 0.43 0.26", "O 102 (InGa2) 2.87 0.47 0.28", "O 155 (In2GaZn) 2.95 0.77 0.33", "O 109 (In2Ga) 2.97 0.41 0.43", "O 139 (In2Zn) 3.01 0.20 0.43", "O 77 (InGaZn) 3.01 0.69 0.33", "Ga 33 (4 O) 3.23 -0.04 0.14", "In 12 (5 O) 3.66 -0.05 0.15", "Zn 49 (4 O) 3.73 -0.04 0.16", "In 9 (5 O) 3.91 0.29 0.25"]}, "initial-state_shifts_in_r²SCAN_of_the_cell's_95_O": {"mean_change_from_the_perfect_film_of_the_8_within_4_Å_eV": 0.38, "greatest_eV": {"here": 0.95, "at_the_same_sites_in_the_perfect_film": 0.91}, "number_over_+0.8_eV": {"here": 4, "at_the_same_sites_in_the_perfect_film": 2}}, "rough_addition_to_the_shifts_beside_the_defect_if_it_were_alone,_with_no_background_or_free_carriers,_as_a_point_charge_in_the_film's_calculated_static_permittivity_eV": 0.3, "mean_seconds_for_one_hole_on_16_vCPUs,_with_the_last_two_starting_from_r²SCAN's_orbitals": {"the start in PBEsol": 309, "r²SCAN": 494, "LAK": 628, "HSE06": 3026}, "run_times": ["r²SCAN ground state, with core levels and field gradients, in VASP, 2 runs (168 atoms): 708 to 758 s each on 16 vCPUs (Intel Xeon).", "single points with a core hole in r²SCAN, then LAK, then HSE06, in VASP, 2 runs (168 atoms): 4,083 to 4,836 s each on 16 vCPUs (AMD EPYC, Intel Xeon).", "LAK ground state, with core levels and field gradients, in VASP (168 atoms): 814 s on 16 vCPUs (Intel Xeon).", "HSE06 ground state, with core levels and field gradients, in VASP (168 atoms): 2,936 s on 16 vCPUs (AMD EPYC)."]}